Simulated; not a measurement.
{"formula": "Hg3TiO2F6", "space_group": "R-3m", "property": "Bader charges", "method": {"name": "r²SCAN+rVV10, with Bader's analysis of the density", "program": "our DFT code", "known_error": "In our tests on over 100 crystals, our DFT code's and VASP's mean charges of an element differed by 0.01 e in the median, and by about 0.3 e at most, in perchlorates, where our DFT code's match a calculation with all the electrons."}, "notes": ["A Bader charge is not an oxidation state: in a salt it's usually smaller, and in an alloy it also counts how the atoms share the space.", "Our own script averages the atoms' charges, and gives any maximum of the density on a bond between two like atoms of a non-metal or metalloid to those atoms.", "The values leave out spin–orbit coupling.", "The remaining notes are on the crystal's structure and ground state.", "The gap of a halide in r²SCAN+rVV10 is typically 25 to 35% too narrow, by our tests."], "structure": {"cell": {"a": 7.218, "c": 11.316}, "sites": [["Hg", "9d", 0.5, 0, 0.5], ["Ti", "3b", 0, 0, 0.5], ["O", "6c", 0, 0, 0.1657], ["F", "18h", 0.1214, 0.8786, 0.5962]], "relaxed_in": "r²SCAN+rVV10", "starting_structure": "a calculated one, made by putting other elements into a structure from the Materials Project or the Crystallography Open Database and relaxing it with the learned potential PET-OMat"}, "values": {"mean_charges_e": {"Hg": 1.19, "Ti": 2.52, "O": -0.93, "F": -0.71}, "mean_basin_volumes_Å3": {"Hg": 19.3, "Ti": 6.4, "O": 13.6, "F": 13.1}}, "ground_state": {"method": "r²SCAN+rVV10", "program": "our DFT code", "energy_above_hull_meV_per_atom": 0, "magnetic_order": "none"}, "run_times": {"this_property": ["Our DFT code, r²SCAN+rVV10 single point with Bader charges (12 atoms, 200 k-points): 13 s on 4 vCPUs (AMD EPYC)."]}}